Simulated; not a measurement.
{"formula": "Bi4O4ICl3", "space_group": "P4mm", "property": "refractive index and optical absorption", "method": {"name": "r²SCAN+rVV10 by independent particles, moved to HSE06's gap, without excitons, local fields, phonons or spin–orbit coupling", "program": "dft", "known_error": "In our tests on 54 crystals with direct gaps over 1.2 eV, it missed the refractive index measured below the gap by 3% on average, while Abbe numbers were about a quarter too high, and absorption near the edge was often only half the measured."}, "notes": ["Local fields would lower the index and the absorption most for light polarised perpendicular to its layers. In our tests on four layered semiconductors, that index less the one within the layers was 0.2 to 0.6 too high, so a large birefringence may be half the real one, and a small one many times too small or of the wrong sign. If p, d or f levels of Bi and I form a band edge, spin–orbit coupling mixes them, which can brighten a weak or forbidden transition, though not one that parity forbids, and can shrink the spread between polarisations.", "The onsets share the error of HSE06's gap. In our tests on 56 compounds of Tl, Pb or Bi, HSE06 without spin–orbit coupling missed the measured gap by 0.5 eV on average, and was usually too wide.", "The remaining notes are on the crystal's structure and ground state.", "The gap in r²SCAN+rVV10 is typically 20 to 30% too narrow, by our tests.", "With spin–orbit coupling a gap in r²SCAN+rVV10 is usually too narrow, so it needn't be nearer the real one than the gap without."], "caution": "Some of these results are doubtful; see the notes after them.", "structure": {"cell": {"a": 3.911, "c": 15.735}, "sites": [["Bi", "1a", 0, 0, 0], ["Bi", "1a", 0, 0, 0.4646], ["Bi", "1b", 0.5, 0.5, 0.1581], ["Bi", "1b", 0.5, 0.5, 0.6232], ["O", "2c", 0.5, 0, 0.0791], ["O", "2c", 0.5, 0, 0.5439], ["I", "1a", 0, 0, 0.742], ["Cl", "1a", 0, 0, 0.2423], ["Cl", "1b", 0.5, 0.5, 0.3805], ["Cl", "1b", 0.5, 0.5, 0.9151]], "relaxed_in": "r²SCAN+rVV10", "starting_structure": "a calculated one, made by putting other elements into a structure from the Materials Project or the Crystallography Open Database and relaxing it with the learned potential PET-OMat"}, "values": {"refractive_index_at_long_wavelengths": 2.44, "electronic_permittivity": 5.94, "refractive_index_at_589_nm": 2.56, "refractive_index_at_589_nm_by_polarisation": {"across c": 2.62, "along c": 2.42}, "birefringence_at_long_wavelengths": 0.173, "birefringence_at_589_nm": 0.2, "abbe_number": null, "onset_of_direct_absorption_at_1_per_μm_eV": 3.34, "onset_above_band_gap_eV": 0.93, "onset_of_direct_absorption_at_10_per_μm_eV": 4.0, "direct_absorption_at_589_nm_per_μm": 0, "efficiency_of_an_ideal_solar_cell_0.5_μm_thick_by_direct_absorption_percent": 2.1}, "ground_state": {"method": "r²SCAN+rVV10", "program": "dft", "energy_above_hull_meV_per_atom": 7, "magnetic_order": "none"}, "notes_on_the_results": {"notes": ["Every transition is moved up by 0.51 eV, which makes the least direct gap 3.00 eV, as in HSE06. The band gap in HSE06 is 2.41 eV, and without phonons nothing is absorbed between the two.", "The transition across r²SCAN+rVV10's least direct gap, at Γ, is weak: its Kane energy 2|p|²/m is 0.51 eV, as a mean over polarisations (0.76 across c and 0.00 along c). That is summed over the 2 transitions within about 0.03 eV of the lowest. The first transition at that point whose mean Kane energy is 1 eV or more lies 0.37 eV higher.", "Direct absorption that is under 1 per μm, but can still matter in a thick piece, begins at the least direct gap of 3.00 eV.", "Some polarisation reaches 1 per μm at 3.09 eV, but from 3.14 to 3.30 eV none does, and only at 3.47 eV do they all. By axis, it is first reached at 3.09 eV across c and 3.47 eV along c. In between, the strongest absorption falls back to 0.75 per μm, at 3.24 eV.", "Up to 10 eV, the mean ε₂, smoothed by 0.1 eV, has a peak of 12 at 6.4 eV.", "The mean index rises by 0.0956 from 656 to 486 nm, for an Abbe number of 16.3, which doesn't count, since with phonons the crystal would absorb some of that light across its indirect gap.", "Sunlight (AM1.5G) offers 7.4 mA/cm² above the band gap of 2.41 eV, of which a film 500 nm thick on a mirror, with no reflection at its front, absorbs 1.1 by direct transitions. With only the radiative loss of a perfect absorber with that gap, a film's efficiency would be 2.1%. With so indirect a gap a real film also absorbs with a phonon's help, as silicon does, and could be far more efficient.", "Spin–orbit coupling, which is left out, narrows the least direct gap by 0.71 eV, and may move the onsets by as much. A solar cell's efficiency could be far from this one.", "A weaker band lies below the main absorption, and the onset at 1 per μm may be either's.", "The remaining notes are on the crystal's structure and ground state.", "The crystal's relaxation moved far from the starting structure."]}, "run_times": {"this_property": ["HSE06 single point with band energies (12 atoms, 36 k-points, bands at 2 k-points): 17 s on 16 vCPUs (AMD EPYC).", "r²SCAN+rVV10 single point with independent-particle optics (12 atoms, 64 k-points, 16-point k-mesh for the optics, 108 bands, k·p interpolation between the k-points): 35 s on 4 vCPUs (AMD EPYC).", "r²SCAN+rVV10 single point with independent-particle optics (12 atoms, 64 k-points, 1 k-point for the optics, 20 empty bands): 19 s on 4 vCPUs (AMD EPYC).", "Together these used 8.1 vCPU-minutes."]}}